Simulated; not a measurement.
{"formula": "KCu2CrCl8", "space_group": "P-1", "property": "refractive index and optical absorption", "method": {"name": "r²SCAN+U+rVV10 by independent particles, moved to HSE06's gap, without excitons, local fields, phonons or spin–orbit coupling", "program": "dft", "known_error": "We have no test on magnets, and in our tests on 54 other crystals with direct gaps over 1.2 eV, it missed the refractive index measured below the gap by 3% on average."}, "notes": ["The onsets share the error of HSE06's gap. In our tests on 44 magnetic insulators of 3d metals, HSE06 missed the measured gap, mostly an edge of absorption, by 0.7 eV on average, and was usually too wide.", "The remaining notes are on the crystal's structure and ground state.", "r²SCAN binds monovalent Cu in halides too weakly against divalent Cu and the metal, by 0.3 to 0.5 eV for each Cu atom in our tests against measurement. So it makes the real CuCl, CuBr and CuI unstable, and halides with less Cu too stable.", "r²SCAN+U+rVV10 can choose the wrong magnetic order, or give one to a crystal that really has none."], "caution": "Some of these results are doubtful; see the notes after them.", "values": {"refractive_index_at_long_wavelengths": 1.85, "electronic_permittivity": 3.44, "refractive_index_at_589_nm": 1.92, "refractive_index_at_589_nm_by_polarisation": {"at 15° from a": 1.79, "at 31° from b": 1.95, "at 27° from c": 2.02}, "birefringence_at_long_wavelengths": 0.177, "birefringence_at_589_nm": 0.229, "abbe_number": null, "onset_of_direct_absorption_at_1_per_μm_eV": 2.86, "onset_above_band_gap_eV": 0.12, "onset_of_direct_absorption_at_10_per_μm_eV": 3.88, "direct_absorption_at_589_nm_per_μm": 0, "efficiency_of_an_ideal_solar_cell_0.5_μm_thick_by_direct_absorption_percent": 5.6}, "structure": {"cell": {"a": 5.873, "b": 6.389, "c": 8.233, "alpha": 71.1, "beta": 80.47, "gamma": 85.5}, "sites": [["K", "1a", 0, 0, 0], ["Cu", "2i", 0.4319, 0.4934, 0.2082], ["Cr", "1g", 0, 0.5, 0.5], ["Cl", "2i", 0.1404, 0.4946, 0.7552], ["Cl", "2i", 0.2761, 0.2298, 0.4564], ["Cl", "2i", 0.2727, 0.7594, 0.3271], ["Cl", "2i", 0.4944, 0.7583, 0.939]], "relaxed_in": "r²SCAN+U+rVV10 (U = 1 eV on Cr)", "starting_structure": "a calculated one from the Alexandria database"}, "ground_state": {"method": "r²SCAN+U+rVV10", "program": "dft", "energy_above_hull_meV_per_atom": 36, "magnetic_order": "antiferromagnetic", "kind_of_order_is_decided_in_this_method": false}, "notes_on_the_results": {"notes": ["Every transition is moved up by 1.81 eV, which makes the least direct gap 2.74 eV, as in HSE06. That is also its band gap.", "The transition across r²SCAN+U+rVV10's least direct gap is forbidden or nearly so: its Kane energy 2|p|²/m is under 0.01 eV. No transition at that point up to 3.0 eV higher has a mean Kane energy of 1 eV.", "Some polarisation reaches 1 per μm at 2.84 eV, and at 3.42 eV all of them do, a spread of 0.58 eV. The first polarisation lies at 6° from b and the last at 14° from a, 90° apart.", "Up to 10 eV, the mean ε₂, smoothed by 0.1 eV, has 5 peaks, of which the lowest in energy and the most prominent are 0.86 at 3.4 eV, 1.9 at 4.9 eV, 2.6 at 6.5 eV and 1.7 at 8.1 eV.", "The mean index rises by 0.0668 from 656 to 486 nm, for an Abbe number of 13.8, which doesn't count, since the crystal absorbs at or near those wavelengths.", "Sunlight (AM1.5G) offers 3.6 mA/cm² above the band gap of 2.74 eV, of which a film 500 nm thick on a mirror, with no reflection at its front, absorbs 2.5. With only the radiative loss of a perfect absorber with that gap, a film's efficiency would be 5.6%. That is as uncertain as the absorption near the edge.", "The shift exceeds the gap that it corrects, so the strength of the absorption near the edge is uncertain. Where that absorption is strong, the index is uncertain too, even at long wavelengths. In a magnet one shift for all transitions is crude, and those within an ion's own shell, which colour many such crystals, are missing.", "The remaining notes are on the crystal's structure and ground state.", "The magnetic order is undecided, since the lowest states are too close to rank with confidence.", "The crystal has moments on Cu, which has no U, and in our tests on such compounds the gap in r²SCAN+U+rVV10 was typically a third of HSE06's."]}, "run_times": {"this_property": ["HSE06 single point with band energies (24 atoms, 18 k-points, bands at 7 k-points, spin-polarised): 1.8 min on 32 vCPUs (Intel Xeon).", "r²SCAN+U+rVV10 single point with independent-particle optics (24 atoms, 84 k-points, 233 bands, k·p interpolation between the k-points, spin-polarised): 2.8 min on 16 vCPUs (AMD EPYC).", "r²SCAN+U+rVV10 single point with independent-particle optics (24 atoms, 84 k-points, 1 k-point for the optics, 46 empty bands, spin-polarised): 2.2 min on 16 vCPUs (Intel Xeon).", "Together these used 2.2 vCPU-hours."]}}